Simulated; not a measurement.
{"formula": "Ca10(PO4)6Se", "space_group": "P-3", "property": "surface energy and band edges", "of": {"face": "(0 1 -1 1)", "termination": "half a plane of O, with half a plane of Ca at 0.30 Å, half a plane of O at 0.68 Å and O at 0.82 Å beneath it as cut"}, "method": {"name": "r²SCAN on a slab, with HSE06 for the band edges that are marked so", "program": "dft", "known_error": "In our tests on ten faces, ionisation energies were on average 0.4 eV off in HSE06 and 0.8 in r²SCAN, and up to 1.1 and 1.7 too low (MgO), and seven faces' affinities 0.3 and 0.4 eV off on average, and up to 0.9 and 1.2; the surface energy is untested."}, "notes": ["The band edges are the crystal's own, and leave out the face's states in the gap.", "The cut isn't flat, but goes round some atoms.", "The cut breaks 15.8 Ca–O (2.33 to 2.65 Å) and 2.0 Ca–Se (2.98 Å) bonds per nm², besides 3.9 Ca–O (3.11 Å) contacts, for the two new faces together.", "The slab is bare and stoichiometric. A learned potential (PET-OMat) chose its cut and starting positions, from which r²SCAN relaxed it, with its middle held. A reconstruction may have been missed.", "The remaining notes are on the crystal's structure and ground state.", "The gap in r²SCAN is typically 20 to 30% too narrow, by our tests."], "caution": "Some of these results are doubtful; see the notes after them.", "values": {"surface_energy_J_per_m2": 0.85, "ionisation_energy_eV": 4.94, "electron_affinity_eV": 0.75, "ionisation_energy_hse06_eV": 5.4, "electron_affinity_hse06_eV": 0.43, "gap_at_face_eV": 3.17, "filled_surface_states_above_valence_top_eV": 0.28, "empty_surface_states_below_conduction_bottom_eV": 0.74, "tensile_surface_stress_averaged_over_directions_N_per_m": -0.3, "outer_atoms_move_out_from_slab_middle_A": {"O": -0.07}}, "structure": {"cell": {"a": 9.497, "c": 6.827}, "sites": [["Ca", "2d", "1/3", "2/3", 0.0124], ["Ca", "2d", "1/3", "2/3", 0.5204], ["Ca", "6g", 0.0128, 0.2626, 0.7496], ["P", "6g", 0.029, 0.4002, 0.2511], ["O", "6g", 0.0704, 0.3069, 0.4043], ["O", "6g", 0.0993, 0.3902, 0.0525], ["O", "6g", 0.1159, 0.5838, 0.302], ["O", "6g", 0.1569, 0.6734, 0.7551], ["Se", "1a", 0, 0, 0]], "relaxed_in": "r²SCAN", "starting_structure": "a measured one from the Crystallography Open Database", "slab": {"atoms": 123, "thickness_A": 15.8, "surface_cell": {"a": 9.5, "b": 11.7, "gamma": 114.0}}}, "ground_state": {"method": "r²SCAN", "program": "dft", "energy_above_hull_meV_per_atom": 0, "magnetic_order": "none"}, "notes_on_the_results": {"notes": ["The lowest of the face's empty states lies only 1.49 eV under the vacuum level, and so may reach well outside the face."]}, "run_times": {"this_property": ["The learned potential PET-OMat, first guess at the structure, which DFT may not use (41 atoms): 14 s on 4 vCPUs (AMD EPYC).", "The learned potential PET-OMat, screening and relaxations of candidate slabs, 4 runs: from 6.1 min (at most 128 atoms, 1 face) to 24 min (at most 200 atoms, 6 faces) on 16 vCPUs (AMD EPYC), summing to 53 min.", "r²SCAN relaxation in a fixed cell, 6 runs (4 k-points, cell with vacuum): from 30 s (82 atoms, 7 steps) to 1.9 min (123 atoms, 8 steps) on 16 vCPUs, summing to 5.9 min.", "r²SCAN single point, 11 runs: from 12 s (41 atoms, 36 k-points) to 5.5 min (123 atoms, 30 k-points, cell with vacuum) on 16 vCPUs, summing to 14 min.", "r²SCAN single point, 2 runs (41 atoms, 30 k-points): 46 to 63 s each on 4 vCPUs (Intel Xeon).", "r²SCAN single point with band energies, 3 runs (123 atoms, cell with vacuum): from 78 s (9 k-points, bands at 6 k-points) to 5.4 min (6 k-points, bands at 14 k-points) on 16 vCPUs, summing to 8.2 min.", "r²SCAN single point with band energies, 2 runs (41 atoms, 12 k-points, bands at 1 k-point): 16 s each on 4 vCPUs (Intel Xeon).", "HSE06 single point with band energies (41 atoms, 12 k-points, bands at 1 k-point): 35 s on 16 vCPUs (AMD EPYC).", "HSE06 single point (82 atoms, 4 k-points, cell with vacuum): 6.1 min on 16 vCPUs (Intel Xeon).", "Together these used 24 vCPU-hours.", "These runs were for 4 cuts of its faces together."]}}